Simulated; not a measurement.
{"formula": "AsP", "space_group": "P-3m1", "property": "one free layer's structure and bands, and the energy to peel it off the crystal", "method": {"name": "r²SCAN+rVV10, with HSE06 for the gap that is marked so", "program": "dft", "known_error": "In our tests its exfoliation energies lay within the wide scatter of measurements for three crystals and 35% under the one measurement for a fourth, the gaps of 11 monolayers were on average a fifth narrower than tunnelling spectra give on a substrate (which itself narrows them), and the ionisation energies of three dichalcogenides were within 0.15 eV of the usual values on a substrate, so that with the narrow gaps their affinities came out 0.4 to 0.6 eV too large, while wide-gap BN's ionisation energy was 1.5 eV too small. Those tests were all without HSE06."}, "notes": ["The layer is polar, so its ionisation energies and affinities are for its lower face and then its upper one, by the heights in its structure.", "The layer's values leave out spin–orbit coupling.", "The layer was relaxed with about 14 Å of vacuum between its images, keeping its symmetry, and wasn't tested for distortions or unstable vibrations. Its cell is converged to about 0.3% by its stress, with any steps made between relaxations in fixed cells.", "The space group and the ground state are the bulk crystal's, as are the sizes of the errors in the later notes, though their warnings about the method hold for the layer too."], "caution": "Some of these results are doubtful; see the notes after them.", "structure": {"free_layer": {"layer_group_in_its_standard_setting": "p3m1", "cell": {"a": 3.422, "b": 3.422, "gamma": 120.0}, "columns": ["element", "x", "y", "height_Å"], "atoms": [["As", 0.6667, 0.3333, -0.651], ["P", 0.3333, 0.6667, 0.651]], "relaxed_in": "r²SCAN+rVV10"}, "bulk_crystal": {"cell": {"a": 3.436, "c": 9.209}, "sites": [["As", "2d", "1/3", "2/3", 0.1839], ["P", "2d", "1/3", "2/3", 0.675]], "relaxed_in": "r²SCAN+rVV10", "starting_structure": "a calculated one from the Alexandria database"}}, "values": {"exfoliation_energy_meV_per_Å2": 15.6, "exfoliation_energy_meV_per_atom": 80, "layer_band_gap_eV": 2.16, "layer_gap_is_direct": false, "layer_least_direct_gap_eV": 2.43, "layer_valence_top_at": "Γ", "layer_conduction_bottom_at": "a point 0.7 of the way from Γ to M", "layer_band_gap_hse06_eV": 2.54, "layer_ionisation_energy_eV": [5.88, 6.36], "layer_electron_affinity_eV": [3.72, 4.2], "layer_step_in_vacuum_level_eV": 0.47, "layer_magnetic_order": "none", "layer_thickness_between_outermost_nuclei_Å": 1.3, "layer_strain_when_freed_percent": -0.4, "layer_spacing_in_the_crystal_Å": 4.6, "shortest_contact_between_layers_Å": 3.78}, "ground_state": {"method": "r²SCAN+rVV10", "program": "dft", "energy_above_hull_meV_per_atom": 70, "magnetic_order": "none"}, "notes_on_the_results": {"notes": ["Where the edges lie is less sure than the gap, since other valleys may come close.", "In HSE06, by the DFT code, at the same positions and without spin–orbit coupling or a dipole correction, the layer's gap is 2.54 eV, indirect by 0.37 eV. The crystal's gap in HSE06 is 0.24 eV.", "The shortest contact between the crystal's layers is P–P, which may be partly a chemical bond, unlike those in the van der Waals crystals of our tests.", "The remaining notes are on the crystal's structure and ground state.", "The crystal's relaxation moved far from the starting structure.", "Another structure of this formula, one from the Materials Project in space group C2/m, lies 45 meV per atom below the crystal.", "The ground state's bands, in r²SCAN+rVV10, touch or overlap only slightly, and that functional can close a real gap."]}, "run_times": {"this_property": ["r²SCAN+rVV10 single point, 10 runs: from 6 s (2 atoms, 49 k-points, cell with vacuum) to 62 s (4 atoms, 2,048 k-points) on 4 vCPUs (Intel Xeon), summing to 5.9 min.", "r²SCAN+rVV10 single point, 2 runs (4 atoms, 2,048 k-points): 16 to 29 s each on 16 vCPUs (Intel Xeon).", "r²SCAN+rVV10 relaxation in a fixed cell, 3 runs (2 atoms, 256 k-points, cell with vacuum): from 11 s to 17 s (both of those: 5 steps) on 4 vCPUs (Intel Xeon), summing to 43 s.", "r²SCAN+rVV10 single point with band energies, 2 runs (2 atoms, 49 k-points, cell with vacuum): 10 s (bands at 52 k-points) and 11 s (bands at 69 k-points) on 4 vCPUs (Intel Xeon).", "HSE06 single point with band energies, 2 runs: 20 s (2 atoms, 98 k-points, bands at 6 k-points, cell with vacuum) and 25 s (4 atoms, 192 k-points, bands at 4 k-points) on 16 vCPUs (Intel Xeon).", "Together these used 52 vCPU-minutes."]}}